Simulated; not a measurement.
{"formula": "La4MgMo2O12", "space_group": "P-1", "property": "dielectric response", "method": {"name": "r²SCAN+U (U = 2.7 eV on Mo) finite displacements for the vibrations and the Born charges, by forces and Berry phases, and HSE06 perturbation theory for the electronic permittivity, at 0 K, in its magnetic order", "program": "dft", "known_error": "In our tests of this method on magnetic insulators in which HSE06 gave a value, most of them with a U, the electronic permittivity was typically 5% from the measured one (12 crystals, whose mean errors reached 10%), and the static one typically 7% (15, many measured at room temperature, whose mean errors reached 21%), but no tested crystal had a moment on a 4d or 5d metal."}, "notes": ["Perturbation theory here doesn't take r²SCAN with spin, so the electronic permittivity is HSE06's, on the same structure.", "The indices and the reflectance, at normal incidence, hold well below the gap and above the vibrations, and the polarisability is by Clausius and Mossotti's relation. A single permittivity is a mean over directions, and the single index and the reflectance follow from the mean electronic permittivity. The principal indices are listed lowest first, and the birefringence is their spread.", "Tensors have x along a and y in the plane of a and b, and a Born tensor is that of the atom at its site's listed position, with a row for each direction of the field. An element's sites are numbered in the structure's order.", "The listed frequencies are harmonic, at Γ and transverse, with each degenerate set given once. Stability away from Γ wasn't calculated.", "The remaining notes are on the crystal's structure and ground state.", "The gap in r²SCAN+U may be too narrow, but a U on Mo or W can also open a gap in a crystal that is really a metal.", "r²SCAN+U can choose the wrong magnetic order, or give one to a crystal that really has none.", "A U can give moments to a compound with one d electron that really has none, as it does the metal SrVO₃, and VO₂, whose ions really pair."], "structure": {"cell": {"a": 5.608, "b": 5.841, "c": 7.922, "alpha": 91.18, "beta": 91.96, "gamma": 90.88}, "sites": [["La", "2i", 0.0351, 0.5611, 0.2553], ["La", "2i", 0.4932, 0.0668, 0.263], ["Mg", "1a", 0, 0, 0], ["Mo", "1b", 0, 0, 0.5], ["Mo", "1e", 0.5, 0.5, 0], ["O", "2i", 0.0932, 0.0316, 0.7499], ["O", "2i", 0.1627, 0.277, 0.455], ["O", "2i", 0.215, 0.297, 0.0561], ["O", "2i", 0.294, 0.8288, 0.4511], ["O", "2i", 0.3021, 0.7843, 0.0582], ["O", "2i", 0.3904, 0.5226, 0.7755]], "relaxed_in": "r²SCAN+U (U = 2.7 eV on Mo)", "starting_structure": "a calculated one from the Materials Project"}, "values": {"static_permittivity": 26.0, "electronic_permittivity": 4.44, "ionic_permittivity": 21.5, "refractive_index": 2.11, "principal_refractive_indices": [2.079, 2.104, 2.138], "birefringence": 0.059, "reflectance_below_the_gap": 0.127, "electronic_polarisability_Å3_per_formula_unit": 33.1, "static_permittivity_tensor": [[26.4, -3.6, -2.6], [-3.6, 25.5, 1.2], [-2.6, 1.2, 26.0]], "electronic_permittivity_tensor": [[4.44, 0.02, -0.09], [0.02, 4.46, -0.08], [-0.09, -0.08, 4.42]], "born_charges_e": [{"site": "La1", "mean": 4.31, "tensor": [[4.13, -0.14, -0.43], [-0.23, 4.67, 0.13], [0.22, 0.42, 4.13]]}, {"site": "La2", "mean": 4.22, "tensor": [[4.57, 0.36, -0.19], [0.2, 3.9, -0.33], [0.09, -0.69, 4.19]]}, {"site": "Mg", "mean": 2.49, "tensor": [[2.42, 0.19, 0.21], [-0.11, 2.57, -0.1], [-0.15, -0.11, 2.49]]}, {"site": "Mo1", "mean": 5.62, "tensor": [[5.49, 0.21, 0.07], [1.25, 6.06, -0.1], [-1.01, -0.5, 5.32]]}, {"site": "Mo2", "mean": 5.64, "tensor": [[5.58, -0.19, 0.8], [-0.49, 5.16, -0.52], [-0.34, -0.04, 6.18]]}, {"site": "O1", "mean": -2.55, "tensor": [[-2.48, 0.36, -0.49], [0.32, -2.09, -0.2], [-0.41, -0.21, -3.09]]}, {"site": "O2", "mean": -2.65, "tensor": [[-1.91, -0.53, 0.42], [-0.5, -3.77, 0.8], [0.49, 0.78, -2.27]]}, {"site": "O3", "mean": -2.52, "tensor": [[-2.92, -0.43, 0.31], [-0.36, -2.45, 0.27], [0.34, 0.17, -2.19]]}, {"site": "O4", "mean": -2.56, "tensor": [[-3.22, 0.01, 0.32], [0, -2.0, -0.24], [0.43, -0.13, -2.45]]}, {"site": "O5", "mean": -2.54, "tensor": [[-2.37, 0.49, 0.45], [0.49, -3.08, -0.49], [0.46, -0.49, -2.18]]}, {"site": "O6", "mean": -2.58, "tensor": [[-2.55, -0.23, -0.93], [-0.25, -2.07, 0.41], [-0.87, 0.47, -3.12]]}], "infrared_active_frequencies_cm-1": [70, 84, 97, 133, 156, 157, 167, 171, 193, 198, 251, 265, 281, 286, 304, 309, 320, 338, 341, 345, 350, 386, 437, 451, 481, 514, 525, 535, 578, 651], "permittivity_that_each_adds": [0.29, 0.1, 0.14, 4.37, 0.31, 4.28, 1.72, 0.83, 0.95, 1.25, 0.33, 1.44, 0.12, 0.31, 0.42, 0.32, 0.2, 0.64, 0.75, 0.56, 0.64, 0.35, 0.1, 0.04, 0.12, 0.1, 0.19, 0.17, 0.36, 0.13], "other_optical_frequencies_cm-1": [93, 94, 123, 133, 146, 165, 198, 205, 229, 248, 269, 290, 338, 372, 393, 411, 416, 450, 485, 523, 561, 609, 731, 740], "highest_polar_longitudinal_frequency_cm-1": 737}, "ground_state": {"method": "r²SCAN+U", "program": "dft", "energy_above_hull_meV_per_atom": 46, "magnetic_order": "antiferromagnetic"}, "notes_on_the_results": {"notes": ["Of the 21.5 that the ions add to the mean permittivity, 4.37 comes from the vibration at 133 cm⁻¹ (kinetic energy 43% O, 32% La and 23% Mo) and 4.28 from that at 157 cm⁻¹ (47% O, 32% La and 21% Mo). The lowest vibration that adds 0.1 or more is at 70 cm⁻¹ (73% La, 17% Mo and 10% O), and adds 0.29. The polar vibrations' mean frequency, weighted by what each adds and taken over inverse squares, is 170 cm⁻¹.", "The lowest optical vibration's kinetic energy is 73% La, 17% Mo and 10% O, and the highest one's 100% O.", "The structure's symmetry forbids piezoelectricity.", "For comparison, the crystal was relaxed again and calculated wholly in PBEsol, with a U of 4.38 eV on Mo. Its volume there is 1.7% smaller. Its gap on the k-mesh is then 1.50 eV. That gives a mean electronic permittivity of 5.12 and a static one of 26.1, with the lowest vibration at 69 cm⁻¹. That relaxation, and any run in PBEsol with phonons or Berry phases, count in this record's times, but not in its values."]}, "run_times": {"this_property": ["r²SCAN+U finite-difference Γ-point phonons with their ground state (38 atoms, 36 k-points, spin-polarised): 35 min on 16 vCPUs (AMD EPYC).", "r²SCAN+U single point with Berry-phase polarisation, 58 runs (38 atoms, 4×4×4 k-mesh, spin-polarised): 36 s to 4.8 min each on 16 vCPUs, summing to 1.7 h.", "HSE06 single point (38 atoms, 12 k-points, spin-polarised): 15 min on 16 vCPUs (AMD EPYC).", "HSE06 DFPT permittivity and Born charges with their ground state (38 atoms, 12 k-points, further k-points of its own for the field's response, spin-polarised): 31 min on 32 vCPUs (Intel Xeon).", "PBEsol+U single point, 3 runs (38 atoms, spin-polarised): from 28 s (16 k-points) to 2.8 min (90 k-points) on 4 vCPUs (Intel Xeon), summing to 3.8 min.", "PBEsol+U search for the lowest filling of the orbitals (38 atoms, 8 k-points, spin-polarised, light settings): 3.6 min on 4 vCPUs (Intel Xeon 6975P-C).", "PBEsol+U relaxation (38 atoms, 16 k-points, spin-polarised, 7 steps): 71 s on 4 vCPUs (Intel Xeon 6975P-C).", "PBEsol+U single point with band energies, 2 runs (38 atoms, 90 k-points, spin-polarised): 50 s (bands at 15 k-points) and 91 s (bands at 89 k-points) on 16 vCPUs (AMD EPYC).", "PBEsol+U single point with band energies (38 atoms, 90 k-points, bands at 53 k-points, spin-polarised): 5 s on one H100 GPU.", "PBEsol+U DFPT Γ-point phonons, permittivity and Born charges with their ground state (38 atoms, 36 k-points, further k-points of its own for the field's response, spin-polarised): 4.7 min on 16 vCPUs (AMD EPYC).", "Together these used 60 vCPU-hours and 5 s of an H100."]}}